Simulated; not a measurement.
{"formula": "Y3Ru", "space_group": "Cmcm", "property": "orbital make-up of the electronic states", "method": {"name": "r²SCAN, with Löwdin's projections of the states", "program": "our DFT code", "known_error": "In our tests on 61 crystals, our DFT code and VASP agreed within 0.05 eV on a centre and 1 point on a share nine times in ten, but another choice of orbitals often changes a share by 10 to 60% of itself, and typically moves a centre by 0.1 eV, or by 0.3 for an early metal's d and 0.7 for a metal's p."}, "notes": ["Our DFT code projects the states on free atoms' orbitals, made orthogonal by Löwdin's method, and our own script averages over energy, so counts and shares are approximate.", "A shell's centre is the mean energy of the middle 80% of its filled states, over all its element's atoms, and its marks are the means around their 10% and 90% points. Its count includes its share of the bonds, so a formally empty shell has one too.", "Energies are from the Fermi level, and states are counted down to −12 eV, or −17 for Y 4d. A shell may have gaps between its marks, so its centre is a mean and needn't be a level. Weight in a distant band can pull a mark far out, and the centre too.", "Densities of states are of both spins, and are converged to about 5%, except beside narrow peaks and in dips. Those at the Fermi level are averaged over about 0.1 eV, so beside a steep edge they take in its tail.", "The rest of the states lies in shells that aren't named, such as most elements' outer s, or in no orbital, as between the atoms. Most metals' empty p shells aren't projected on, so their neighbours' counts and shares take in part of that weight.", "The d shell of Y is wide enough to take in part of the neighbours' states, so its weight in the filled states and at the Fermi level can be too high."], "caution": "The crystal's structure or ground state is in some doubt; see the notes after the results.", "values": {"filled_shells": {"Y 4d": {"electrons_per_atom": 2.0, "centre_eV": -1.6, "lower_mark_eV": -2.8, "upper_mark_eV": -0.2}, "Ru 4d": {"electrons_per_atom": 7.6, "centre_eV": -2.06, "lower_mark_eV": -2.7, "upper_mark_eV": -1.2}}, "states_at_the_fermi_level_per_eV_per_atom": 0.94, "mean_states_per_eV_per_atom_in_ranges_from_the_fermi_level": {"−1.5 to 0 eV": 0.76, "−0.3 to 0 eV": 0.81, "0 to 0.3 eV": 0.8, "0 to 1.5 eV": 1.22}, "shares_at_the_fermi_level_percent": {"Y 4d": 73, "Ru 4d": 10, "the rest": 17}, "states_at_the_fermi_level_per_eV_per_atom_of_its_element": {"Y 4d": 0.91, "Ru 4d": 0.37}}, "structure": {"cell": {"a": 3.927, "b": 11.978, "c": 9.16}, "sites": [["Y", "4c", 0, 0.0791, 0.25], ["Y", "8f", 0, 0.357, 0.0686], ["Ru", "4c", 0, 0.7424, 0.25]], "relaxed_in": "r²SCAN", "starting_structure": "a calculated one from the Alexandria database"}, "ground_state": {"method": "r²SCAN", "program": "our DFT code", "energy_above_hull_meV_per_atom": 26, "magnetic_order": "none"}, "notes_on_the_results": {"notes": ["Within 1.5 eV of the Fermi level the density of states, per eV and atom and averaged over about 0.1 eV, is highest (1.56) at +0.55 eV. Within 1.5 eV of the Fermi level it is lowest (0.50) at −0.30 eV.", "The remaining notes are on the crystal's structure and ground state.", "The crystal lies 26 meV per atom above another structure of this formula, one from the Materials Project in space group Pnma."]}, "run_times": {"this_property": ["Our DFT code, r²SCAN single point with density of states (8 atoms, 400 k-points, 2,268-point k-mesh for the density of states): 20 s on 16 vCPUs (AMD EPYC)."]}}